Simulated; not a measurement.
{"formula": "Pb(OH)I", "space_group": "Pnma", "property": "point defect", "of": {"defect": "H vacancy"}, "method": {"name": "HSE06 supercell at one k-point, with the atoms held where r²SCAN left them after a search in PBEsol, and corrected for its size", "program": "VASP 6.6.1, with our DFT code for the band gap and the permittivities, and pydefect 0.10.1 for the correction"}, "notes": ["Only the nearest neighbours are listed, so longer bonds may be left out.", "In such a compound of Pb, HSE06's gap may be too wide as well as too narrow, and the levels' depths err with it.", "The remaining notes are on the crystal's structure and ground state.", "The gap in r²SCAN is typically 20 to 30% too narrow, by our tests.", "With spin–orbit coupling a gap in r²SCAN is usually too narrow, so it needn't be nearer the real one than the gap without."], "caution": "Some of these results are doubtful; see the notes after them.", "values": {"host_band_gap_eV": 3.68, "stable_charges": null, "transition_levels": [{"charges": "+3/+1", "above_valence_band_eV": null, "below_conduction_band_eV": null}, {"charges": "+1/-1", "above_valence_band_eV": 0.65, "below_conduction_band_eV": 3.04}]}, "structure": {"cell": {"a": 7.913, "b": 4.233, "c": 10.558}, "sites": [["Pb", "4c", 0.1803, 0.25, 0.0794], ["O", "4c", 0.3858, 0.25, 0.4656], ["H", "4c", 0.3145, 0.25, 0.3911], ["I", "4c", 0.4483, 0.25, 0.819]], "relaxed_in": "r²SCAN", "starting_structure": "a calculated one from the Materials Project"}, "ground_state": {"method": "r²SCAN", "program": "our DFT code", "energy_above_hull_meV_per_atom": 0, "magnetic_order": "none"}, "notes_on_the_results": {"notes": ["Charges from +3 to −3 were calculated, in a supercell of 64 atoms whose images lie 11.6 Å apart. There, at one mean-value k-point, away from Γ, VASP relaxed about 31 defect structures with PBEsol, and then, with r²SCAN, the best at each charge that the defect held. A relaxation stops, often at its first step in the second functional, once it is predicted to gain under 4 meV more in the first or 8 meV in the second, and that gain is counted. One that runs out of steps may have up to 50 meV left. The size correction (after Kumagai and Oba) uses a static permittivity of 16 to 40 by axis.", "VASP then ran HSE06 on six of the defect's structures and on the perfect cell, with the atoms held. Those are the states that were stable in r²SCAN or might become so, and the hybrid hasn't tested any other charge. The valence-band top is the perfect cell's highest level, moved by r²SCAN's step from its k-point to the true top, and the gap of 3.7 eV is HSE06's by our DFT code. These values leave out spin–orbit coupling, which narrows the ground state's gap by 0.61 eV.", "The study in r²SCAN has these doubts. At a charge of +3, but for the move of the valence-band top to HSE06's, holes are bound hardly more deeply than in the perfect crystal, if at all, and may lie on the host. So that charge isn't counted. Whether a charge more positive than +1 is stable isn't known, since that turns on an energy that this method can't give. The hybrid ran only on its structures, so a level beside a charge of +3 isn't settled here either.", "As the Fermi level rises through the gap, the defect's charge seems to go from +3 to +1, then −1. (+3/+1) isn't settled: at a charge of +2, its electron might trap itself in so polar a crystal, and no distortion that would trap it was calculated. Whatever that state's energy, the charges +3 and +1 cross 0.23 eV above the valence-band top and 3.46 eV below the conduction-band bottom. The charge of +1 may not be stable at all, since the state at a charge of +2 may lie lower. (+1/−1) lies 0.65 eV above the valence-band top and 3.04 eV below the conduction-band bottom. It takes more than one electron at once (negative U), and there the charge 0 lies 0.47 eV higher.", "Counting from the valence-band top, the study from r²SCAN's energies, in the same gap, has (+3/+1) unsettled at 0.26 eV; (+1/−1) at 0.57 eV. Not all of that study's levels are settled.", "At a charge of −1, its nearest O (at first 0.97 Å away) moves about 0.1 Å outwards. At a charge of +1, one I atom nearby moves 1.2 Å towards the site, and then has 1 O at 1.97 Å. At a charge of +3, one I atom nearby moves 2.5 Å, into the empty site, and then has 1 O at 1.91 Å.", "At positive charges the search also started with the atom that has lost its H bonded to a neighbouring one. Where that left a charge with several likely forms, r²SCAN relaxed each, and chose among them. At 0 the hybrid was also run on a form or spin that lay a little higher, and took the lower by its own energies. A lower form that none of the starts leads to isn't ruled out."], "on_the_method": {"known_error": "This sort of defect wasn't checked systematically, but donors' levels deeper than 0.1 eV were 0.3 eV from measured ones on average, and anion vacancies' 0.5 eV."}}, "run_times": {"this_property": ["Our DFT code, r²SCAN single point, 2 runs (16 atoms): 11 s (36 k-points) and 21 s (120 k-points) on 4 vCPUs (AMD EPYC).", "Our DFT code, HSE06 single point with band energies (16 atoms, 20 k-points, bands at 7 k-points): 1.8 min on 16 vCPUs (AMD EPYC).", "Our DFT code, r²SCAN single point with band energies (16 atoms, 72 k-points, bands at 4 k-points): 24 s on 4 vCPUs (Intel Xeon).", "Our DFT code, r²SCAN DFPT Γ-point phonons, permittivity and Born charges with their ground state (16 atoms, 36 k-points, further k-points of its own for the field's response): 91 s on 16 vCPUs (Intel Xeon).", "Our DFT code, r²SCAN DFPT Γ-point phonons with their ground state (16 atoms, 120 k-points): 77 s on 16 vCPUs (Intel Xeon).", "pydefect, finite-size charge corrections, 48 runs: 2 to 7 s each on 4 vCPUs, summing to 2.6 min.", "Its runs, timed or not, include those on the perfect crystal, and the semilocal search for the defect's structures."]}}